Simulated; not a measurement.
{"formula": "Sr2AmVO6", "space_group": "Fm-3m", "property": "magnetic ground state among collinear orders", "method": {"name": "r²SCAN", "program": "dft", "known_error": "On compounds of Ce, Yb and the actinides in our tests, it told rightly whether a magnet has a net moment or is an antiferromagnet in 29 of 41, and gave moments to 30 of 43 that have no magnetic order."}, "notes": ["The moments are spins alone, and a site's is that within a sphere whose radius is about 0.4 of its atom's shortest bond.", "The values with spin–orbit coupling rest on a further run, with no atom moved and the spins started along c. All the others leave it out.", "The polarisation is averaged over about 0.1 eV.", "Nearly all the compounds of Am from which the hull is built are copies of like elements' compounds, so a missing competing phase is likelier than usual.", "A partly filled 5f shell has several states in r²SCAN, and a calculation can end in one that is up to 0.1 eV per atom above the lowest, with another gap and another ranking of the magnetic orders. In our tests against measurement, r²SCAN bound trivalent americium too weakly, by about 0.8 eV for each Am atom, and tetravalent by 0.4. So it can make americium divalent where it really isn't.", "The moments on americium are the spins alone, without the orbital moment. In trivalent americium, the usual kind, the orbital moment cancels the spin, so americium may really have no moment.", "The fillings of the 5f orbitals in these states weren't compared, so some of the difference between them may not be a coupling of the spins.", "Without a U, r²SCAN can turn an insulating oxide or halide with moments into a metal.", "r²SCAN can give a metal moments that are too large, or that the real one lacks, and can choose the wrong order."], "caution": "Some of these results are doubtful; see the notes after them.", "structure": {"cell": {"a": 8.197}, "sites": [["Sr", "8c", 0.25, 0.25, 0.25], ["Am", "4a", 0, 0, 0], ["V", "4b", 0.5, 0.5, 0.5], ["O", "24e", 0.2687, 0, 0]], "relaxed_in": "r²SCAN", "starting_structure": "a guess, made by putting other elements into another crystal's structure, with its cell estimated from like compounds, by learned potentials and a fit to DFT's volumes"}, "values": {"magnetic_order": "ferromagnetic", "kind_of_order_is_decided_in_this_method": true, "net_moment_μB_per_formula_unit": 6.0, "magnetisation_T": 0.51, "site_moments_μB": {"Am": 4.77, "V": 0.55, "O": -0.05}, "spin_polarisation_at_fermi_level_percent": 100, "whole_band_gap_of_the_insulating_spin_eV": 2.84, "with_spin_orbit": {"sizes_of_spin_moments_μB": {"Am": 4.53, "V": 0.59}, "net_spin_moment_μB_per_formula_unit": 5.81}, "without_it_on_the_same_k_points": {"sizes_of_spin_moments_μB": {"Am": 4.77, "V": 0.55}, "net_spin_moment_μB_per_formula_unit": 6.0}, "list_of_orders_from_another_structure_or_filling": [{"order": "parallel spins", "energy_meV_per_magnetic_atom": 0}, {"order": "spins opposed in all of the Am–V pairs at 4.05 Å and none at 4.12 Å (0.4 μB on V)", "energy_meV_per_magnetic_atom": 25}, {"order": "spins opposed in none of the Am–V pairs at 4.05 Å and half at 4.12 Å (0.4 μB on V)", "energy_meV_per_magnetic_atom": 38}, {"order": "spins opposed in all of the Am–V pairs at 4.05 Å and half at 4.12 Å (0.4 μB on V)", "energy_meV_per_magnetic_atom": 52}]}, "ground_state": {"method": "r²SCAN", "program": "dft", "energy_above_hull_meV_per_atom": 175}, "notes_on_the_results": {"notes": ["By their coarse meshes of k-points, the list's energies can be several meV off.", "The runs in the list of orders had another structure, spin state or filling of the orbitals than the ground state, so their energies don't measure the coupling of its spins.", "The pairs that O bridges at over 140° are Am–O–V at 4.10 Å (180°).", "This is the lowest state found from 22 collinear starts. The list's distances and energies, per Am or V atom, are from rougher runs with fewer k-points, on one structure close to the final one. With the two compared states relaxed and with the full k-points, the best other state (spins opposed in none of the pairs at 4.05 Å and half at 4.12 Å) lies 24 meV per Am or V atom higher.", "Parallel spins gain 46 meV per Am or V atom on leaving the crystal's symmetry, under which the electrons share a degenerate level's orbitals equally. That comes from filling some of those orbitals rather than others, together with the distortion, and mostly from the filling if the atoms hardly move.", "A distortion to a lower symmetry strains the crystal by up to 1.1% and shifts atoms by up to 0.01 Å, which is averaged out in the structure that is given. Before that averaging, Am has 6 O (2 at 2.17 and 4 at 2.22 Å).", "It is a half-metal, with its gap in the minority spin. r²SCAN puts the filled 5f levels of americium too high and the empty ones too low, which can close a gap, and then makes its magnetic order and spin polarisation unreliable."]}}